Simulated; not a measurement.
{"material": "amorphous SiO₂/largely crystalline HfO₂ with an oxide layer of 50% Nb and 50% Tb", "family": "dipole layers between amorphous silica and largely crystalline hafnia", "design": {"dopant": "Nb", "codopant": "Tb", "share": 50}, "added_cations_1e14_per_cm2": {"Nb": 3.63, "Tb": 3.63}, "method": "Learned potentials made this structure. NEP89 quenched the two films, and PET-MAD relaxed them, and then, with every mass set to 25 u, melted the middle of the stack at 5000 K, held it at 3200 K for 4.5 ps, cooled it to 1400 K in 9 ps and then to 100 K, and relaxed it. r²SCAN in our DFT code at 500 eV (PAW, Γ point, dipole correction) then relaxed it for up to 12 steps, towards 0.12 eV/Å. Atoms tagged 0 stayed where the potentials put them, and those tagged 2 moved as one body. The undoped stacks' and crystalline oxides' values were calculated beforehand in our DFT code, with the same PAW files. A threshold shift is the vacuum step of a blank, which is the same stack with a layer of HfO₂, less this stack's. The learned potential is poor for open 4f shells, so it melted Y in place of Tb, and only the DFT relaxation tells the two apart. There Tb is trivalent, with its 4f electrons held in the core, so their levels are left out of the gap.", "check_against_measurements": "This method missed its check: for six elements, differences between mean shifts were 0.32 V off, where 0.25 was allowed and predicting no change gives 0.44. That supports a large change's direction, and not its size. The other quantities are unchecked. No measured shift was compared for Nb. No measured shift was compared for Tb.", "limits": "There is no silicon channel, gate metal or fixed charge, and the layer was put at the interface by hand. The potentials have no explicit long-range electrostatics. PET-MAD's energies favour large dipoles more than r²SCAN's do, so it probably exaggerates differences between layers. The slab's free faces can set its gap. The melt's height is fixed by an assumed volume for each oxide, which the added thickness mostly repeats.", "note": "This is one small glass. Its step scatters from glass to glass by 0.6 to 1.2 V, depending on the layer, so only the mean of many is a prediction. A state's shares are as our DFT code divides it among the atoms, and another division would give other shares.", "caution": "Some of these results are doubtful; see the notes after them.", "zero_of_the_shifts": "The blank only adds HfO₂ to HfO₂, which should shift nothing, yet its vacuum step lies 0.26 ± 0.05 V from that of the stack with no layer, for an unknown cause. So the zero of these shifts is unsure by about that much, and those from the blank were mostly more negative than the measured ones. This layer's mean shift is negative from the blank and positive from the stack with no layer, so the calculation doesn't show which way it moves a threshold.", "threshold_shift_of_all_cells_V": {"mean": -0.138, "standard_error": 0.072, "cells": 128, "mean_from_the_stack_with_no_layer": 0.127}, "r2SCAN": {"vacuum_step_hafnia_less_silica_eV": -2.901, "slab_gap_eV": 3.144, "highest_filled_state_shares": {"O": 0.96, "Si": 0.03, "Hf": 0.0, "Tb": 0.01, "Nb": 0.0}, "lowest_empty_state_shares": {"O": 0.32, "Si": 0.01, "Hf": 0.04, "Tb": 0.01, "Nb": 0.62}, "threshold_shift_V": 1.625, "largest_force_left_eV_per_angstrom": 0.114, "dopants": {"Nb": {"effective_coordination_number": 4.22, "oxygen_bond_angstrom": 1.876, "share_of_its_oxygens_on_Si": 0.18, "share_of_its_oxygens_on_Hf": 0.47}, "Tb": {"effective_coordination_number": 4.98, "oxygen_bond_angstrom": 2.26, "share_of_its_oxygens_on_Si": 0.41, "share_of_its_oxygens_on_Hf": 0.29}}, "Si_O_Si_bridges": 43, "oxygens_on_one_Si": 10, "O_O_bonds": 0}, "structure_from_the_learned_potentials": {"cell_angstrom": [10.5, 10.5, 30.0], "elements": "O O O O O O Si O Si Si Si O O O O O Si Si Si O O O O O O Si Si Si O O O Si O O O O Si O O O O Si O O O O Si Si O O Si Si O O Si O O O O O Si Si Si Si O O O Si O O O Si O O Hf O O Hf Hf Hf O O O Hf O O O O Hf O O O Hf O O Hf O O O O Hf O Hf O O Hf O O O O O O Hf Hf Hf O Hf Hf O O O Hf Hf O Hf O O O Hf O Hf O O O O O O O O Hf Hf O O Hf Tb O Nb O O O Tb Nb O Nb O O Tb O Tb O Nb O O O O O O O", "tags": "010001100100101110101101100111011110100001101111011100001100000110101010222211121121122122122121222111221222211122111111122211121211212121222211111111111111111111111111", "positions_angstrom": [[2.609, 7.785, 8.471], [4.213, 2.818, 12.167], [5.663, 5.964, 8.687], [4.306, 8.141, 6.522], [8.296, 1.01, 6.359], [7.543, 6.506, 14.283], [9.827, 1.242, 12.573], [8.242, 5.737, 7.682], [5.286, 4.387, 8.621], [10.151, 4.299, 12.003], [10.488, 8.053, 6.636], [6.395, 3.799, 7.612], [2.993, 0.586, 11.989], [2.153, 3.563, 5.902], [5.323, 3.911, 10.151], [1.08, 9.611, 9.849], [0.429, 6.784, 15.368], [8.825, 5.439, 6.196], [1.283, 8.062, 9.352], [3.838, 4.085, 7.959], [5.151, 0.935, 10.536], [1.347, 5.438, 15.128], [0.274, 1.742, 6.192], [5.917, 4.644, 12.718], [5.774, 8.135, 11.857], [6.728, 1.001, 6.689], [0.624, 3.317, 6.436], [2.201, 0.556, 13.391], [7.6, 7.062, 9.983], [9.802, 0.745, 11.021], [6.477, 1.127, 8.317], [5.952, 0.067, 9.459], [1.1, 5.017, 12.263], [7.095, 9.649, 10.198], [8.512, 0.8, 13.317], [6.797, 8.0, 7.706], [0.872, 3.424, 9.529], [1.538, 8.068, 6.118], [9.853, 0.628, 8.387], [2.889, 5.972, 6.447], [6.051, 10.086, 6.265], [2.105, 5.541, 11.1], [1.24, 1.847, 9.716], [4.785, 4.361, 5.542], [5.337, 0.508, 13.16], [2.079, 4.409, 9.943], [4.499, 1.241, 11.963], [0.258, 0.532, 9.742], [9.567, 6.902, 5.898], [10.085, 3.908, 10.409], [7.174, 8.226, 11.069], [8.708, 6.793, 13.232], [9.976, 4.324, 5.867], [4.895, 9.647, 8.587], [7.15, 6.618, 8.5], [6.222, 2.207, 5.705], [2.824, 9.854, 14.255], [8.378, 8.009, 12.185], [7.487, 4.775, 5.433], [0.604, 3.731, 7.991], [3.409, 4.463, 6.425], [5.507, 8.925, 7.268], [6.265, 3.812, 5.991], [4.802, 4.264, 11.661], [3.64, 5.465, 11.634], [0.049, 7.833, 8.288], [10.052, 2.861, 12.74], [2.859, 7.511, 6.887], [9.044, 5.378, 12.451], [9.984, 9.557, 6.287], [0.294, 0.363, 16.976], [9.77, 0.587, 6.78], [8.782, 3.644, 22.553], [1.789, 8.895, 22.56], [7.032, 10.308, 23.038], [3.532, 1.249, 24.567], [0.025, 4.704, 20.887], [3.59, 0.995, 19.155], [1.641, 3.326, 20.433], [5.284, 2.396, 24.141], [1.784, 1.898, 18.95], [3.553, 2.348, 20.654], [3.538, 8.94, 24.518], [0.154, 0.606, 18.853], [3.399, 6.659, 17.42], [1.785, 6.173, 22.75], [7.035, 6.499, 24.562], [9.087, 7.165, 19.343], [7.034, 5.058, 23.037], [1.785, 3.645, 22.556], [6.524, 7.674, 17.8], [5.287, 3.642, 22.554], [3.533, 10.308, 23.041], [6.992, 10.115, 20.879], [8.784, 8.893, 22.556], [7.108, 6.068, 19.001], [0.035, 6.499, 24.564], [5.282, 0.921, 22.752], [7.034, 1.25, 24.563], [4.481, 6.613, 14.618], [10.49, 5.816, 18.554], [1.762, 4.633, 18.862], [8.783, 2.396, 24.138], [3.535, 3.691, 24.512], [3.586, 4.305, 16.094], [1.786, 7.644, 24.142], [1.784, 0.923, 22.752], [0.033, 1.251, 24.565], [3.536, 6.497, 24.563], [3.454, 4.787, 20.949], [1.774, 7.759, 15.508], [7.172, 5.035, 17.069], [0.034, 10.31, 23.041], [3.534, 5.058, 23.036], [8.65, 8.768, 20.407], [8.72, 10.19, 19.012], [5.303, 3.539, 20.421], [3.273, 5.94, 19.282], [7.04, 4.842, 20.873], [2.004, 9.868, 18.772], [3.752, 7.596, 20.342], [5.285, 7.645, 24.138], [1.784, 2.396, 24.14], [0.033, 8.941, 24.516], [5.326, 8.83, 20.495], [3.554, 10.122, 20.879], [5.282, 2.172, 18.831], [8.784, 0.92, 22.75], [1.946, 8.731, 20.426], [5.282, 8.893, 22.553], [6.989, 0.924, 19.052], [6.851, 7.57, 20.45], [5.285, 6.17, 22.748], [7.055, 2.302, 20.606], [7.032, 8.942, 24.513], [10.342, 2.132, 20.413], [7.034, 3.692, 24.514], [8.727, 4.75, 18.969], [0.031, 3.692, 24.511], [0.034, 5.06, 23.038], [8.785, 7.645, 24.141], [8.785, 6.172, 22.75], [0.098, 9.666, 20.726], [8.782, 3.412, 20.489], [4.871, 8.768, 13.638], [6.502, 9.248, 15.037], [8.499, 3.655, 17.032], [5.346, 2.527, 15.094], [6.798, 0.441, 17.001], [0.617, 0.49, 13.253], [2.068, 9.78, 16.379], [3.651, 2.484, 15.669], [5.284, 10.029, 18.858], [3.058, 6.166, 15.696], [10.036, 7.212, 14.118], [4.216, 9.043, 16.45], [6.317, 4.918, 14.75], [10.206, 4.248, 17.036], [7.002, 1.006, 14.682], [8.48, 2.255, 18.397], [5.967, 9.181, 16.844], [1.5, 6.996, 10.586], [7.935, 3.071, 15.369], [10.299, 6.845, 16.854], [2.497, 1.924, 14.318], [3.431, 1.179, 16.986], [1.392, 7.074, 19.502], [5.21, 5.16, 19.09]]}, "structure_after_r2SCAN": {"cell_angstrom": [10.5, 10.5, 30.0], "elements": "O O O O O O Si O Si Si Si O O O O O Si Si Si O O O O O O Si Si Si O O O Si O O O O Si O O O O Si O O O O Si Si O O Si Si O O Si O O O O O Si Si Si Si O O O Si O O O Si O O Hf O O Hf Hf Hf O O O Hf O O O O Hf O O O Hf O O Hf O O O O Hf O Hf O O Hf O O O O O O Hf Hf Hf O Hf Hf O O O Hf Hf O Hf O O O Hf O Hf O O O O O O O O Hf Hf O O Hf Tb O Nb O O O Tb Nb O Nb O O Tb O Tb O Nb O O O O O O O", "tags": "010001100100101110101101100111011110100001101111011100001100000110101010222211121121122122122121222111221222211122111111122211121211212121222211111111111111111111111111", "positions_angstrom": [[2.609, 7.785, 8.471], [4.004, 2.844, 12.064], [5.663, 5.964, 8.687], [4.306, 8.141, 6.522], [8.296, 1.01, 6.359], [7.325, 6.487, 14.264], [9.688, 1.274, 12.55], [8.242, 5.737, 7.682], [5.286, 4.387, 8.621], [10.064, 4.337, 11.994], [10.488, 8.053, 6.636], [6.395, 3.799, 7.612], [2.862, 0.572, 11.914], [2.153, 3.563, 5.902], [5.299, 3.925, 10.159], [1.057, 9.634, 9.855], [0.139, 6.895, 15.448], [8.825, 5.439, 6.196], [1.277, 8.088, 9.341], [3.838, 4.085, 7.959], [5.055, 0.966, 10.474], [1.098, 5.578, 15.226], [0.274, 1.742, 6.192], [5.765, 4.578, 12.745], [5.638, 8.121, 11.705], [6.728, 1.001, 6.689], [0.624, 3.317, 6.436], [2.051, 0.547, 13.304], [7.599, 7.081, 9.977], [9.709, 0.751, 11.009], [6.477, 1.127, 8.317], [5.922, 0.087, 9.448], [1.016, 5.053, 12.265], [7.057, 9.691, 10.218], [8.366, 0.877, 13.317], [6.797, 8.0, 7.706], [0.814, 3.45, 9.538], [1.538, 8.068, 6.118], [9.853, 0.628, 8.387], [2.889, 5.972, 6.447], [6.051, 10.086, 6.265], [2.031, 5.572, 11.099], [1.173, 1.878, 9.781], [4.785, 4.361, 5.542], [5.187, 0.58, 13.079], [2.021, 4.434, 9.955], [4.35, 1.283, 11.868], [0.214, 0.546, 9.756], [9.567, 6.902, 5.898], [10.02, 3.965, 10.397], [7.088, 8.238, 11.023], [8.513, 6.79, 13.242], [9.976, 4.324, 5.867], [4.895, 9.647, 8.587], [7.15, 6.618, 8.5], [6.222, 2.207, 5.705], [2.647, 9.843, 14.181], [8.203, 8.024, 12.219], [7.487, 4.775, 5.433], [0.604, 3.731, 7.991], [3.409, 4.463, 6.425], [5.507, 8.925, 7.268], [6.265, 3.812, 5.991], [4.689, 4.27, 11.628], [3.566, 5.497, 11.63], [0.049, 7.833, 8.288], [9.964, 2.886, 12.718], [2.859, 7.511, 6.887], [8.949, 5.403, 12.469], [9.984, 9.557, 6.287], [-0.126, 0.554, 16.959], [9.77, 0.587, 6.78], [8.38, 3.761, 22.546], [1.387, 9.012, 22.553], [6.631, 10.425, 23.031], [3.131, 1.366, 24.56], [-0.366, 4.844, 20.875], [3.197, 1.131, 19.121], [1.255, 3.445, 20.43], [4.882, 2.512, 24.134], [1.377, 2.021, 18.966], [3.166, 2.474, 20.633], [3.136, 9.057, 24.511], [-0.258, 0.746, 18.83], [3.198, 6.672, 17.417], [1.384, 6.29, 22.743], [6.633, 6.616, 24.556], [8.705, 7.266, 19.376], [6.632, 5.175, 23.03], [1.383, 3.762, 22.549], [6.145, 7.793, 17.803], [4.885, 3.759, 22.547], [3.132, 10.424, 23.035], [6.598, 10.24, 20.886], [8.382, 9.01, 22.55], [6.714, 6.18, 18.984], [-0.366, 6.616, 24.558], [4.881, 1.038, 22.746], [6.633, 1.367, 24.556], [4.217, 6.85, 14.571], [10.112, 5.921, 18.585], [1.392, 4.749, 18.865], [8.381, 2.513, 24.131], [3.134, 3.807, 24.505], [3.464, 4.513, 15.781], [1.385, 7.761, 24.136], [1.383, 1.039, 22.745], [-0.368, 1.367, 24.558], [3.134, 6.614, 24.556], [3.059, 4.911, 20.951], [1.444, 7.918, 15.614], [6.789, 5.112, 17.079], [-0.368, 10.426, 23.034], [3.133, 5.175, 23.03], [8.251, 8.877, 20.403], [8.324, 10.282, 19.006], [4.92, 3.651, 20.412], [2.884, 6.072, 19.291], [6.661, 4.962, 20.884], [1.596, 10.01, 18.729], [3.354, 7.739, 20.33], [4.883, 7.762, 24.132], [1.383, 2.512, 24.134], [-0.368, 9.058, 24.509], [4.931, 8.96, 20.49], [3.144, 10.258, 20.865], [4.907, 2.297, 18.829], [8.382, 1.036, 22.743], [1.55, 8.882, 20.384], [4.881, 9.01, 22.547], [6.609, 1.035, 19.044], [6.443, 7.697, 20.43], [4.883, 6.287, 22.741], [6.67, 2.421, 20.603], [6.63, 9.058, 24.506], [9.955, 2.26, 20.447], [6.633, 3.809, 24.508], [8.335, 4.855, 18.964], [-0.37, 3.809, 24.505], [-0.368, 5.177, 23.031], [8.383, 7.762, 24.134], [8.383, 6.289, 22.744], [-0.302, 9.783, 20.73], [8.388, 3.528, 20.486], [4.666, 8.824, 13.43], [6.094, 9.331, 15.046], [8.149, 3.754, 17.042], [5.064, 2.517, 15.1], [6.44, 0.534, 17.007], [0.461, 0.481, 13.235], [1.699, 10.039, 16.268], [3.37, 2.642, 15.588], [4.909, 10.167, 18.871], [2.807, 6.389, 15.668], [9.786, 7.284, 14.166], [3.777, 9.209, 16.617], [5.936, 5.02, 14.785], [9.851, 4.356, 17.057], [6.778, 1.05, 14.647], [8.143, 2.346, 18.421], [5.556, 9.299, 16.848], [1.468, 7.039, 10.598], [7.613, 3.142, 15.397], [9.942, 6.959, 16.9], [2.316, 1.914, 14.243], [3.037, 1.421, 16.975], [1.031, 7.207, 19.466], [4.834, 5.266, 19.119]]}, "notes_on_the_results": {"known_limit": "Where our DFT code holds a lanthanide's 4f shell in the core, it uses pslibrary's PAW files with an added f projector. That projector was set by agreement with VASP, so a repeat in VASP isn't wholly independent. "}, "run_times": ["melt and quench of 2 cells with the learned potential PET-MAD, 64 runs (168 atoms): 2,110 to 5,756 s each on 4 vCPUs (AMD EPYC, Intel Xeon).", "r²SCAN relaxation in our DFT code, 128 runs (168 atoms): 141 to 1,227 s each on 16 vCPUs (AMD EPYC, Intel Xeon).", "HSE06 single point in our DFT code, 4 runs (168 atoms): 643 to 1,823 s each on 16 vCPUs (AMD EPYC, Intel Xeon)."]}